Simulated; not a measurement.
{"formula": "Ca2Au6Ge3", "space_group": "P-62m", "property": "orbital make-up of the electronic states", "method": {"name": "r²SCAN, with Löwdin's projections of the states", "program": "our DFT code", "known_error": "In our tests on 61 crystals, our DFT code and VASP agreed within 0.05 eV on a centre and 1 point on a share nine times in ten, but another choice of orbitals often changes a share by 10 to 60% of itself, and typically moves a centre by 0.1 eV, or by 0.3 for an early metal's d and 0.7 for a metal's p."}, "notes": ["Our DFT code projects the states on free atoms' orbitals, made orthogonal by Löwdin's method, and our own script averages over energy, so counts and shares are approximate.", "A shell's centre is the mean energy of the middle 80% of its filled states, over all its element's atoms, and its marks are the means around their 10% and 90% points. Its count includes its share of the bonds, so a formally empty shell has one too.", "Energies are from the Fermi level, and states are counted down to −12 eV, or −17 for Ge 4s and Ge 4p. A shell may have gaps between its marks, so its centre is a mean and needn't be a level. Weight in a distant band can pull a mark far out, and the centre too.", "Densities of states are of both spins, and are converged to about 5%, except beside narrow peaks and in dips. Those at the Fermi level are averaged over about 0.1 eV, so beside a steep edge they take in its tail.", "The rest of the states lies in shells that aren't named, such as most elements' outer s, or in no orbital, as between the atoms. Most metals' empty p shells aren't projected on, so their neighbours' counts and shares take in part of that weight.", "The empty d shell of Ca is projected on for the shares, and not for the counts.", "The d shell of Ca is wide enough to take in part of the neighbours' states, so its weight at the Fermi level can be too high.", "These states are calculated without spin–orbit coupling, which would split Au 5d."], "values": {"filled_shells": {"Au 5d": {"electrons_per_atom": 9.7, "centre_eV": -4.95, "lower_mark_eV": -6.4, "upper_mark_eV": -3.3}, "Ge 4s": {"electrons_per_atom": 1.6, "centre_eV": -9.12, "lower_mark_eV": -10.9, "upper_mark_eV": -2.4}, "Ge 4p": {"electrons_per_atom": 3.4, "centre_eV": -3.68, "lower_mark_eV": -6.7, "upper_mark_eV": -0.7}}, "states_at_the_fermi_level_per_eV_per_atom": 0.4, "mean_states_per_eV_per_atom_in_ranges_from_the_fermi_level": {"−1.5 to 0 eV": 0.34, "−0.3 to 0 eV": 0.32, "0 to 0.3 eV": 0.43, "0 to 1.5 eV": 0.33}, "shares_at_the_fermi_level_percent": {"Ge 4p": 38, "Au 5d": 16, "Ca 3d": 14, "Ge 4s": 3, "the rest": 28}, "states_at_the_fermi_level_per_eV_per_atom_of_its_element": {"Ca 3d": 0.31, "Au 5d": 0.12, "Ge 4s": 0.047, "Ge 4p": 0.55}}, "structure": {"cell": {"a": 7.697, "c": 4.44}, "sites": [["Ca", "2c", "1/3", "2/3", 0], ["Au", "3f", 0.2122, 0, 0], ["Au", "3g", 0.6867, 0, 0.5], ["Ge", "3g", 0.3643, 0, 0.5]], "relaxed_in": "r²SCAN", "starting_structure": "a calculated one from the Alexandria database"}, "ground_state": {"method": "r²SCAN", "program": "our DFT code", "energy_above_hull_meV_per_atom": 26, "magnetic_order": "none"}, "repeats": [{"of": "the analysis of the shells", "report": ["Our own script projected VASP's r²SCAN states of our DFT code's structure on free atoms' orbitals, made orthogonal by Löwdin's method, so counts and shares are approximate.", "Filled states per atom, of the shells that this analysis covers, with their centre, and in brackets their mean energies around the 10% and the 90% mark: Au 5d, 9.7 electrons at −4.97 eV (−6.37 to −3.34); Ge 4s, 1.6 electrons at −9.06 eV (−10.85 to −2.35); Ge 4p, 3.4 electrons at −3.67 eV (−6.65 to −0.65).", "Energies are from the Fermi level, and states are counted down to −12 eV, or −17 for Ge 4s and Ge 4p. A shell may have gaps between its marks, and a little weight in a distant band can pull either one far out."]}, {"of": "the analysis of the Fermi level", "report": ["Our own script projected VASP's r²SCAN states of our DFT code's structure on free atoms' orbitals, made orthogonal by Löwdin's method, so counts and shares are approximate.", "States at the Fermi level, per eV and per atom of each element: Ca 3d 0.337, Au 5d 0.126, Ge 4s 0.053 and Ge 4p 0.618. So the states there are 14% Ca 3d, 16% Au 5d, 3% Ge 4s, 39% Ge 4p and 28% in other orbitals. The d shell of Ca is wide enough to take in part of its neighbours' states, so its share can be too high.", "All the states, of both spins, per eV and atom: 0.436 at the Fermi level. Below it they average 0.322 over 0.3 eV and 0.341 over 1.5 eV, and above it 0.431 and 0.331.", "Within 1.5 eV of the Fermi level, and averaged over about 0.1 eV, that density is highest (0.52) at −0.70 eV. It is lowest (0.20) at −0.35 eV."]}], "notes_on_the_results": {"notes": ["Within 1.5 eV of the Fermi level the density of states, per eV and atom and averaged over about 0.1 eV, is highest (0.53) at −0.70 eV. Within 1.5 eV of the Fermi level it is lowest (0.20) at −0.35 eV."]}, "run_times": {"this_property": ["Our DFT code, r²SCAN single point with density of states, 2 runs (11 atoms, 288 k-points, 1,500-point k-mesh for the density of states): 28 to 40 s each on 16 vCPUs (AMD EPYC).", "Of these, the runs added for the analysis of the shells (methods run: r²SCAN) used 11 vCPU-minutes.", "Of these, the runs added for the analysis of the Fermi level (methods run: r²SCAN) used 7.5 vCPU-minutes.", "A calculation may also rest on runs that weren't added for it."]}}